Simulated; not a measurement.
{"formula": "KNO2", "space_group": "Cm", "property": "Bader charges", "method": {"name": "r²SCAN, with Bader's analysis of the density", "program": "our DFT code", "known_error": "In our tests on over 100 crystals, our DFT code's and VASP's mean charges of an element differed by 0.01 e in the median, and by about 0.3 e at most, in perchlorates, where our DFT code's match a calculation with all the electrons."}, "notes": ["A Bader charge is not an oxidation state: in a salt it's usually smaller, and in an alloy it also counts how the atoms share the space.", "Our own script averages the atoms' charges, and gives any maximum of the density on a bond between two like atoms of a non-metal or metalloid to those atoms.", "The remaining notes are on the crystal's structure and ground state.", "The gap in r²SCAN is typically 20 to 30% too narrow, by our tests."], "structure": {"cell": {"a": 6.912, "b": 5.713, "c": 4.098, "beta": 116.6}, "sites": [["K", "2a", 0, 0, 0], ["N", "2a", 0.479, 0, 0.4173], ["O", "4b", 0.0757, 0.3143, 0.566]], "relaxed_in": "r²SCAN", "starting_structure": "a calculated one from the Materials Project"}, "values": {"mean_charges_e": {"K": 0.89, "N": 0.47, "O": -0.68}, "mean_basin_volumes_Å3": {"K": 20.7, "N": 13.6, "O": 18.0}}, "ground_state": {"method": "r²SCAN", "program": "our DFT code", "energy_above_hull_meV_per_atom": 16, "magnetic_order": "none"}, "notes_on_the_results": {"notes": ["The basins leave out 3% of the cell, where the density is under 0.001 electrons per bohr³."]}, "run_times": {"this_property": ["Our DFT code, r²SCAN single point with Bader charges (4 atoms, 540 k-points): 9 s on 4 vCPUs (AMD EPYC)."]}}